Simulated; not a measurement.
{"formula": "C18H12N6O4Zn", "space_group": "C2", "property": "Seebeck coefficient against doping and temperature", "of": {"carriers": "holes"}, "method": {"name": "Boltzmann equation at a constant relaxation time, on r²SCAN's bands with spin–orbit coupling and without rVV10", "program": "The DFT code and BoltzTraP2 26.3.1", "known_error": "In our only tests with gaps over 1 eV in r²SCAN, on three oxides and TiCoSb, whose gaps reach 2.2 eV, it fell short of all 14 measured coefficients, typically by a third. Our checks add no k-points between the lines that a note describes, so a value can occasionally be off by several times what they show, above all where many bands cross near an edge, as in a supercell."}, "notes": ["Each mass is that of one parabolic band with as many holes and the same conductivity or Seebeck coefficient.", "The values without an axis are for grains of all orientations side by side. In so low a symmetry the axes are the conductivity's principal ones, which are found anew at each doping and temperature.", "While one sign of carrier conducts, the coefficient depends on how the relaxation time changes with energy, and not on its length. The second set of values has scattering in proportion to the density of states, which in doped crystals missed measurements by more, nearly always falling short, and sometimes had the wrong sign.", "Doping only moves the Fermi level in the static crystal's bands, which is crude at 10²¹ per cm³. Phonon drag and polarons are left out, and whether the crystal can be so doped or so heated isn't calculated.", "The remaining notes are on the crystal's structure and ground state.", "The gap in r²SCAN+rVV10 is typically 20 to 30% too narrow, by our tests."], "caution": "Some of these results are doubtful; see the notes after them.", "structure": {"cell": {"a": 13.06, "b": 7.882, "c": 8.172, "beta": 94.35}, "sites": [["Zn", "2a", 0, -0.001, 0], ["C", "4c", 0.0907, 0.2446, 0.2424], ["C", "4c", 0.0887, 0.8967, 0.7168], ["C", "4c", 0.1166, 0.5906, 0.6458], ["C", "4c", 0.1183, 0.7614, 0.6012], ["C", "4c", 0.1314, 0.4655, 0.5309], ["C", "4c", 0.1404, 0.8066, 0.4428], ["C", "4c", 0.1469, 0.5144, 0.3709], ["C", "4c", 0.1545, 0.6835, 0.326], ["C", "4c", 0.1964, 0.3883, 0.1051], ["O", "4c", 0.0603, 0.8422, 0.8549], ["O", "4c", 0.0907, 0.0477, 0.6753], ["N", "4c", 0.1036, 0.1636, 0.1051], ["N", "4c", 0.148, 0.3874, 0.2479], ["N", "4c", 0.1714, 0.2539, 0.0174], ["H", "4c", 0.0385, 0.2057, 0.3318], ["H", "4c", 0.1013, 0.5569, 0.7701], ["H", "4c", 0.13, 0.3324, 0.5646], ["H", "4c", 0.1422, 0.9398, 0.4114], ["H", "4c", 0.1674, 0.7179, 0.2008], ["H", "4c", 0.2483, 0.4878, 0.0736]], "relaxed_in": "r²SCAN+rVV10", "starting_structure": "a measured one from the Crystallography Open Database"}, "values": {"net_doping_per_cm3": [1e+18, 1e+19, 1e+20, 1e+21], "seebeck_coefficient_microvolt_per_K": {"300 K": [687, 489, 294, 118], "600 K": [786, 587, 390, 199], "900 K": [832, 633, 435, 240]}, "seebeck_coefficient_with_scattering_by_density_of_states_microvolt_per_K": {"300 K": [614, 416, 220, 41], "600 K": [739, 540, 344, 165], "900 K": [814, 616, 419, 233]}, "seebeck_coefficient_by_axis_microvolt_per_K": {"best conducting": {"300 K": [674, 476, 280, 104], "600 K": [786, 587, 390, 204], "900 K": [843, 644, 447, 254]}, "second": {"300 K": [658, 460, 265, 159], "600 K": [784, 586, 387, 183], "900 K": [796, 598, 399, 195]}, "third": {"300 K": [754, 556, 359, 89], "600 K": [787, 589, 392, 212], "900 K": [846, 648, 450, 258]}}, "conductivity_over_relaxation_time_1e18_per_ohm_m_s": {"300 K": [0.003, 0.03, 0.28, 1.9], "600 K": [0.0014, 0.014, 0.14, 1.2], "900 K": [0.001, 0.01, 0.1, 0.97]}, "conductivity_over_relaxation_time_by_axis_1e18_per_ohm_m_s": {"best conducting": {"300 K": [0.0046, 0.046, 0.43, 2.7], "600 K": [0.002, 0.02, 0.2, 1.7], "900 K": [0.0016, 0.016, 0.16, 1.5]}, "second": {"300 K": [0.0024, 0.024, 0.22, 1.7], "600 K": [0.0012, 0.012, 0.12, 1.1], "900 K": [0.00081, 0.0081, 0.081, 0.73]}, "third": {"300 K": [0.0019, 0.019, 0.19, 1.2], "600 K": [0.00098, 0.0097, 0.095, 0.8], "900 K": [0.00077, 0.0077, 0.076, 0.71]}}, "fermi_level_below_the_valence_band_top_eV": {"300 K": [-0.15, -0.09, -0.03, 0.03], "600 K": [-0.38, -0.26, -0.14, -0.01], "900 K": [-0.61, -0.44, -0.26, -0.07]}, "conductivity_mass_in_electron_masses": {"300 K": [9.5, 9.5, 10, 15], "600 K": [20, 20, 21, 24], "900 K": [27, 27, 27, 29]}, "seebeck_mass_in_electron_masses": {"300 K": [4.5, 4.5, 4.5, 4.4], "600 K": [4.8, 4.8, 4.8, 4.8], "900 K": [4.6, 4.6, 4.6, 4.5]}, "highest_power_factor_over_relaxation_time_1e10_W_per_m_K2_s": {"300 K": 3.2, "600 K": 4.7, "900 K": 5.6}, "doping_at_that_power_factor_per_cm3": {"300 K": 4e+20, "600 K": 1e+21, "900 K": 1e+21}, "seebeck_coefficient_at_that_power_factor_microvolt_per_K": {"300 K": 188, "600 K": 199, "900 K": 240}, "gap_of_these_bands_eV": 3.63}, "ground_state": {"method": "r²SCAN+rVV10", "program": "dft", "energy_above_hull_meV_per_atom": 240, "magnetic_order": "none"}, "notes_on_the_results": {"notes": ["The holes are so heavy that they may hop rather than move in bands, which the calculation assumes.", "The bands have a gap of 3.63 eV, against a gap of 3.63 eV without spin–orbit coupling.", "Within 0.3 eV of their top, the valence bands have maxima at the zone-boundary point k = (1, 0, 0) (one valley), at the zone-boundary point k = (1, 0, −0.5) (one valley, 0.10 eV lower) and at a point near k = (0.7, 0, −0.33) (2 valleys, in one spin–orbit branch, 0.15 eV lower). Here k is in the reciprocal axes of the conventional cell. Valleys with a barrier of under 15 meV between them count as one. Where the coupling parts the spins, a valley that is named for a point may lie beside it. Where two bands cross, the interpolation can make the crossing look like a valley.", "The sums count the calculated bands' states within 1.2 eV of the band edges, with BoltzTraP2's limit on the Fermi function's argument (fd._FD_XMAX) set to 60. For the second set, our script finds the mean squared velocity at each energy in bins of 0.005 meV, on up to eight randomly shifted k-meshes.", "BoltzTraP2 interpolated the bands from 145 k-points that symmetry leaves distinct, and misses further points near the edges by about 1 meV. The crystal's lattice planes lie up to 8.1 Å apart, so each k-point near a band edge was put on a line of 12 across the zone, at right angles to those planes. As a check, the sums were repeated with lines of half as many, and with a Fourier series that is smoother from one line to the next, each time with other random shifts. That changes the given tables of Seebeck coefficients and conductivities by 2% or less, with a coefficient's size taken as at least 86 μV/K and at most 500.", "The highest power factor is sought among the dopings of 10¹⁷ to 10²¹ per cm³ that give the coefficient the carriers' own sign, and leave the Fermi level within 0.5 eV of the gap. At 600 and 900 K it is still rising at one of those limits.", "The remaining notes are on the crystal's structure and ground state.", "Its volume ends 5% smaller than in the measured structure from which it began. The calculation leaves out thermal and zero-point expansion."]}, "run_times": {"this_property": ["r²SCAN single point (41 atoms, 24 k-points): 23 s on 4 vCPUs (AMD EPYC).", "r²SCAN single point (41 atoms, 90 k-points): 21 s on 16 vCPUs (AMD EPYC).", "r²SCAN single point with band energies, 2 runs (41 atoms, 24 k-points): 12 s (bands at 21 k-points) and 20 s (bands at 43 k-points) on 16 vCPUs (AMD EPYC).", "r²SCAN+SOC single point with band energies, 2 runs (41 atoms, 24 k-points): 49 s (bands at 30 k-points) and 58 s (bands at 46 k-points) on 16 vCPUs (Intel Xeon).", "r²SCAN+SOC single point with band energies (41 atoms, 24 k-points, bands at 107 k-points): 2.5 min on 16 vCPUs (Intel Xeon).", "BoltzTraP2, band interpolation and Boltzmann transport, 3 runs (41 atoms, 30 bands): from 31 s (75 irreducible k-points) to 36 s (145 irreducible k-points) on 4 vCPUs (Intel Xeon), summing to 98 s.", "BoltzTraP2, band interpolation and search for valleys (41 atoms, 30 bands, 44 irreducible k-points): 2 s on 4 vCPUs (Intel Xeon).", "Together these used 91 vCPU-minutes."]}}